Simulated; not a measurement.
{"formula": "RbAlSiO4", "space_group": "Pna2_1", "property": "point defect", "of": {"defect": "Ti on Al's site"}, "method": {"name": "DD-RSH-CAM supercell at one k-point, with the atoms held where r²SCAN left them after a search in PBEsol, and corrected for its size", "program": "VASP 6.6.1, with our DFT code for the band gap and the permittivities, and pydefect 0.10.1 for the correction", "known_error": "Only four levels of V to Ni in semiconductors were checked, which were 0.5 eV from measured ones on average and up to 1.2."}, "notes": ["Charges from +1 to −1 were calculated, in a supercell of 56 atoms whose images lie 10.2 Å apart. There, at one mean-value k-point, away from Γ, VASP relaxed nine defect structures with PBEsol, and then, with r²SCAN, the best at each charge that the defect held. A relaxation stops, often at its first step in the second functional, once it is predicted to gain under 4 meV more in the first or 8 meV in the second, and that gain is counted. One that runs out of steps may have up to 50 meV left. The size correction (after Kumagai and Oba) uses a static permittivity of 6.5 to 7.7 by axis.", "VASP then ran DD-RSH-CAM on three of the defect's structures and on the perfect cell, with the atoms held. Those are the states that were stable in r²SCAN or might become so, with any other spin that lay lowest in PBEsol but that neither of the two could hold, and the hybrid hasn't tested any other charge. The valence-band top is the perfect cell's highest level, moved by r²SCAN's step from its k-point to the true top, and the gap of 9.2 eV is DD-RSH-CAM's by our DFT code. DD-RSH-CAM's share of exact exchange falls from 100% at short range to 42% at long range, which is the inverse of the crystal's electronic permittivity, and is half way between at 0.4 Å.", "Where Ti has a partly filled d or f shell, its levels are less sure, since its structures and spins come from semilocal functionals, and a hybrid too can misplace such a shell.", "Only the nearest neighbours are listed, so longer bonds may be left out.", "In our tests on nine oxides of Zn, Cd or main-group metals, DD-RSH-CAM's gap was always wider than the measured one, by 0.7 eV on average. So this gap may be too wide, and levels may lie nearer one edge or both than is given.", "The remaining notes are on the crystal's structure and ground state.", "The gap in r²SCAN is typically 20 to 30% too narrow, by our tests."], "caution": "Some of these results are doubtful; see the notes after them.", "values": {"host_band_gap_eV": 9.19, "transition_levels": [{"charges": "+1/0", "above_valence_band_eV": 5.62, "below_conduction_band_eV": 3.56}]}, "structure": {"cell": {"a": 8.756, "b": 9.209, "c": 5.324}, "sites": [["Rb", "4a", 0.0011, 0.2065, 0], ["Al", "4a", 0.1875, 0.5832, 0.0196], ["Si", "4a", 0.1934, 0.416, 0.52], ["O", "4a", 0.0097, 0.415, 0.5184], ["O", "4a", 0.2423, 0.9595, 0.743], ["O", "4a", 0.2429, 0.0337, 0.2237], ["O", "4a", 0.2476, 0.7564, 0.1024]], "relaxed_in": "r²SCAN", "starting_structure": "a calculated one from the Materials Project"}, "ground_state": {"method": "r²SCAN", "program": "our DFT code", "energy_above_hull_meV_per_atom": 0, "magnetic_order": "none"}, "notes_on_the_results": {"notes": ["As the Fermi level rises through the gap, the defect's charge goes from +1 to 0. (+1/0) lies 5.62 eV above the valence-band top and 3.56 eV below the conduction-band bottom. No negative state was found to be stable in the gap (though the crossing (0/−1) lies only 0.22 eV inside the conduction band).", "Counting from the valence-band top, the study from r²SCAN's energies, in HSE06's gap of 6.3 eV, has (+1/0) at 4.52 eV. That puts (+1/0) 1.73 eV below HSE06's conduction-band bottom.", "At a charge of +1, it has 4 O at 1.79 to 1.83 Å, where Al had 4 O at 1.73 to 1.76 Å. At a charge of 0, with one unpaired electron and 98% of the atoms' spin on one Ti, it has 4 O at 1.89 to 1.94 Å, where Al had 4 O at 1.73 to 1.76 Å.", "At a charge of −1, DD-RSH-CAM leaves a force of 1.4 eV/Å, net of any in the perfect cell, on an atom of a localised state that misses being stable by 0.22 eV, so that state might gain up to some tenths of an eV by relaxing."]}, "run_times": {"this_property": ["Our DFT code, r²SCAN DFPT permittivity and Born charges with their ground state (28 atoms, 24 k-points, further k-points of its own for the field's response): 19 s on 16 vCPUs (AMD EPYC).", "Our DFT code, RPA@r²SCAN dielectric matrix at one q-point with its ground state (28 atoms, 2 k-points, 1,791 empty bands, 150 eV screening cutoff): 52 s on 16 vCPUs (AMD EPYC).", "Our DFT code, DD-RSH-CAM single point (28 atoms, 18 k-points): 89 s on 16 vCPUs (AMD EPYC).", "Our DFT code, DD-RSH-CAM's screened stand-in single point with band energies (28 atoms, 18 k-points, bands at 1 k-point): 88 s on 16 vCPUs (AMD EPYC).", "Our DFT code, r²SCAN single point (28 atoms, 24 k-points): 16 s on 4 vCPUs (AMD EPYC).", "Our DFT code, HSE06 single point with band energies (28 atoms, 18 k-points, bands at 1 k-point): 2.0 min on 16 vCPUs (AMD EPYC).", "Our DFT code, r²SCAN single point with band energies (28 atoms, 54 k-points, bands at 4 k-points): 26 s on 4 vCPUs (AMD EPYC).", "Our DFT code, r²SCAN DFPT Γ-point phonons, permittivity and Born charges with their ground state (28 atoms, 24 k-points, further k-points of its own for the field's response): 70 s on 16 vCPUs (AMD EPYC).", "pydefect, finite-size charge corrections, 10 runs: 2 to 3 s each on 4 vCPUs, summing to 21 s.", "Its runs, timed or not, include those on the perfect crystal, and the semilocal search for the defect's structures."]}}